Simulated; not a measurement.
{"formula": "CaMg2Bi2", "space_group": "P-3m1", "property": "relaxed structure and ground state", "method": {"name": "optB88-vdW", "program": "VASP 6.6.1", "in_general": "The crystal is relaxed with density functional theory in VASP, a plane-wave PAW code, using optB88-vdW, a nonlocal van der Waals functional, with spin. DFT starts from a learned potential's guess (PET-MAD or PET-OMat) where that lies near the starting structure, and from the starting structure too where the guess goes far. A few collinear magnetic orders are tried wherever a moment survives, and the relaxation keeps the starting symmetry unless such an order lowers it. All this is at 0 K, for perfectly ordered crystals, without zero-point energy, spin–orbit coupling or a Hubbard U. VASP gives the energies, forces and stresses, and our own optimiser moves the atoms and the cell, with the stress corrected for the finite cutoff.", "caveats": ["Spin–orbit coupling, which is left out, may narrow or close this gap. In our tests on 266 insulators with bismuth, pooled over methods from PBE and r²SCAN to hybrids and G₀W₀, it took 0.45 eV off the gap in the median, and up to 1.7."]}, "values": {"volume_Å3_per_atom": 30.07, "density_g_per_cm3": 5.6, "formation_energy_eV_per_atom": -0.638, "band_gap_eV": 0.61, "least_direct_gap_eV": 0.61, "magnetic_order": "none"}, "structure": {"cell": {"a": 4.759, "c": 7.665}, "sites": [["Ca", "1a", 0, 0, 0], ["Mg", "2d", "1/3", "2/3", 0.3717], ["Bi", "2d", "1/3", "2/3", 0.7615]], "relaxed_in": "optB88-vdW", "starting_structure": "a measured one from the Crystallography Open Database", "before_relaxation": {"space_group": "P-3m1", "cell": {"a": 4.724, "c": 7.651}, "sites": [["Ca", "1a", 0, 0, 0], ["Mg", "2d", "1/3", "2/3", 0.3699], ["Bi", "2d", "1/3", "2/3", 0.7587]]}}, "measured": ["Measured at 173 K: a = 4.724 Å and c = 7.651 Å (May et al., Inorganic Chemistry, 2011; COD 4326718). The relaxed volume is 1.7% larger. In the measured cell, the relaxed fractional coordinates put every atom within 0.03 Å of its measured place."], "notes_on_the_results": {"notes": ["Relaxed CaMg₂Bi₂: space group P-3m1, 5 atoms in the primitive cell, 30.07 Å³ per atom, 5.60 g/cm³", "Neighbours: Ca has 6 Bi at 3.30 Å [octahedron]. Mg has 4 Bi (3 at 2.93 and 1 at 2.99 Å) and 3 Mg at 3.38 Å. Bi has 4 Mg (3 at 2.93 and 1 at 2.99 Å) and 3 Ca at 3.30 Å. The shortest Ca–Mg distance is 3.96 Å.", "Formation energy: −0.638 eV per atom, from fcc Ca (space group Fm-3m), hcp Mg (space group P6_3/mmc) and rhombohedral Bi (space group R-3m).", "Magnetism: no moments survive from a start with parallel spins.", "Band gap (optB88-vdW): 0.61 eV, direct, at Γ. Spin–orbit coupling, which is left out, may narrow or close this gap. In our tests on 266 insulators with bismuth, pooled over methods from PBE and r²SCAN to hybrids and G₀W₀, it took 0.45 eV off the gap in the median, and up to 1.7."]}, "run_times": {"this_calculation": ["VASP, optB88-vdW single point, 2 runs (5 atoms): 30 s (36 k-points, spin-polarised, light settings) and 45 s (196 k-points) on 16 vCPUs.", "The learned potential PET-OMat, finite-difference Hessian to precondition DFT's relaxation (5 atoms): 10 s on 4 vCPUs (AMD EPYC).", "VASP, optB88-vdW relaxation (5 atoms, 75 k-points, 3 steps): 52 s on 16 vCPUs (AMD EPYC).", "VASP, optB88-vdW single point with band energies, 3 runs (5 atoms, 196 k-points): from 41 s (bands at 5 k-points) to 89 s (bands at 155 k-points) on 16 vCPUs (AMD EPYC), summing to 3.0 min.", "Together these used 82 vCPU-minutes."]}}